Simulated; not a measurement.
{"formula": "Ca3TeO6", "space_group": "P2_1/c", "property": "point defect", "of": {"defect": "Cr on Te's site"}, "method": {"name": "r²SCAN supercell at one k-point, searched from several starting structures in PBEsol, corrected for its size, and set against HSE06's band edges", "program": "VASP 6.6.1, with our DFT code for the band edges and the permittivity, and pydefect 0.10.1 for the correction", "known_error": "Twenty-nine levels of Ti to Cu, nearly all in tetrahedral semiconductors, were 0.2 eV from measured ones on average, but both in gaps of over 3.5 eV were 0.8 too high; formation energies were 0.5 eV off for Schottky and Frenkel pairs, nearly all in halides, and a like calculation of neutral oxygen vacancies was 0.8 eV off."}, "notes": ["Charges from +4 to −4 were calculated, in a supercell of 80 atoms whose images lie 11.1 Å apart. There, at one mean-value k-point, away from Γ, VASP relaxed 44 defect structures with PBEsol, and then, with r²SCAN, the best at each charge that the defect held. A relaxation stops, often at its first step in the second functional, once it is predicted to gain under 4 meV more in the first or 8 meV in the second, and that gain is counted. One that runs out of steps may have up to 50 meV left. The size correction (after Kumagai and Oba) uses a static permittivity of 11.5 to 17.8 by axis.", "An electron that might trap itself beside it wasn't sought. This Cr has no valence electron left to give once the defect's charge is 0, so at +2 the further holes are on the host's atoms. Only the nearest neighbours are listed, so longer bonds may be left out.", "The remaining notes are on the crystal's structure and ground state.", "The gap in r²SCAN is typically 20 to 30% too narrow, by our tests."], "caution": "Some of these results are doubtful; see the notes after them.", "values": {"stable_charges": null, "transition_levels": null, "formation_energy_with_fermi_level_at_valence_band_top_eV": null, "formation_energy_with_fermi_level_in_mid_gap_eV": null}, "structure": {"cell": {"a": 5.566, "b": 5.812, "c": 9.742, "beta": 124.55}, "sites": [["Ca", "2a", 0, 0, 0], ["Ca", "4e", 0.2288, 0.0549, 0.745], ["Te", "2d", 0.5, 0, 0.5], ["O", "4e", 0.1689, 0.1784, 0.4505], ["O", "4e", 0.26, 0.7258, 0.43], ["O", "4e", 0.3885, 0.0542, 0.2752]], "relaxed_in": "r²SCAN", "starting_structure": "a calculated one from the Materials Project"}, "ground_state": {"method": "r²SCAN", "program": "our DFT code", "energy_above_hull_meV_per_atom": 0, "magnetic_order": "none"}, "notes_on_the_results": {"notes": ["The band edges are HSE06's, by our DFT code, 5.5 eV apart. Aligned by the mean electrostatic potential, HSE06's valence-band top lies 0.82 eV below r²SCAN's, and its conduction-band bottom 0.32 eV above r²SCAN's, whose gap is 4.31 eV with the supercell's settings. These values leave out spin–orbit coupling, which hardly changes the ground state's gap. Unless it is said below, a deep level stays put while those edges move, so its depth changes by that edge's shift.", "The defect's levels aren't settled, since at a charge of −4 a run didn't finish or didn't settle.", "The study goes on without counting those runs of the defect, so none of the numbers below is settled. As the Fermi level rises through the gap, the defect's charge goes from +3 to +2, then +1, then 0, then −1, then −2, then −3. (+3/+2) lies 0.39 eV above the valence-band top and 5.06 eV below the conduction-band bottom. (+2/+1) lies 1.15 eV above the valence-band top and 4.31 eV below the conduction-band bottom. (+1/0) lies 1.31 eV above the valence-band top and 4.14 eV below the conduction-band bottom. (0/−1) lies 2.18 eV above the valence-band top and 3.27 eV below the conduction-band bottom. (−1/−2) lies 2.96 eV above the valence-band top and 2.49 eV below the conduction-band bottom. (−2/−3) lies 4.12 eV above the valence-band top and 1.33 eV below the conduction-band bottom.", "At a charge of 0, it has 6 O at 1.83 to 1.86 Å, where Te had 6 O at 1.93 Å. At a charge of −1, with one unpaired electron and 90% of the atoms' spin on one Cr, it has 6 O at 1.86 to 1.93 Å, where Te had 6 O at 1.93 Å. At a charge of +1, with one unpaired electron and 90% of the atoms' spin on two O, it has 6 O at 1.71 to 2.11 Å, where Te had 6 O at 1.93 Å, and lies 0.3 Å off the site. At a charge of +2, it has 6 O at 1.69 to 2.06 Å, where Te had 6 O at 1.93 Å, and lies 0.3 Å off the site, and one O atom has moved 0.8 Å off its site, and two O have formed a bond of 1.48 Å. At a charge of −2, with two unpaired electrons and 94% of the atoms' spin on one Cr, it has 6 O at 1.90 to 2.00 Å, where Te had 6 O at 1.93 Å.", "Formation energy, not settled: 1.45 eV with the Fermi level in mid-gap (−0.86 eV at the valence-band top and −5.09 eV at the conduction-band bottom), under the conditions of growth that favour the defect most, with chemical potentials, counted from the elements at 0 K, of −5.44 eV for Cr and −3.56 eV for Te, in equilibrium with solid CaO from the Materials Project and solid CaCrO₄ from the Materials Project. Where the energy is below zero, the defect would form until it had moved the Fermi level.", "At a charge of −2 the defect can capture a hole from the valence-band top, which frees 2.96 eV. Its luminescence isn't settled, since its levels aren't, so these numbers are only for information. The atoms then move, by 1.9 amu^½ Å in mass-weighted distance, and give 0.92 eV to phonons, so the emission peaks at 2.05 eV. Of that relaxation, 0.44 eV is the correction for the cell's size, mostly for the ions' polarisation beyond it. The motion and its forces are only those within the cell. By the forces that set off that motion, the phonons' mean energy is 69 meV, and so the Huang–Rhys factor is 13. That makes the band 0.59 eV wide at half its height in the cold, and 0.63 eV at 300 K. The two states' parabolas cross 1.1 eV up, which is the classical barrier to capture without light. Any error in HSE06's gap passes into these energies.", "At a charge of −2, −3 and −4 at least one starting structure didn't settle, or rearranged the whole cell, and is left out. Where Cr has a partly filled d or f shell, its levels are less sure, since r²SCAN misplaces such a shell.", "Another form of this crystal is 2 meV per atom lower, so this one may be unstable to a distortion that this supercell can't hold."]}, "run_times": {"this_property": ["Our DFT code, r²SCAN single point (20 atoms, 36 k-points): 16 s on 4 vCPUs (AMD EPYC).", "Our DFT code, HSE06 single point with band energies (20 atoms, 24 k-points, bands at 5 k-points): 96 s on 16 vCPUs (AMD EPYC).", "Our DFT code, r²SCAN single point with band energies (20 atoms, 72 k-points, bands at 4 k-points): 18 s on 4 vCPUs (AMD EPYC).", "Our DFT code, r²SCAN DFPT Γ-point phonons, permittivity and Born charges with their ground state (20 atoms, 36 k-points, further k-points of its own for the field's response): 42 s on 16 vCPUs (AMD EPYC).", "pydefect, finite-size charge corrections, 44 runs: 2 to 3 s each on 4 vCPUs, summing to 1.8 min.", "Its runs, timed or not, include those on the perfect crystal, and any on an element, but not those behind its hull of competing phases."]}}